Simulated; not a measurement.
{"what": "The passage of one Pt atom through monolayer 1T-ZrS₂ with no defect.", "series": ["Metals through monolayer 1T-ZrS₂ with no defect (the metal changes)", "Pt through openings in monolayer 1T-ZrS₂ (the opening changes)", "Pt through sheets with no defect (the sheet changes)"], "method": "Plane-wave PAW DFT in our DFT code, with a smooth cutoff about 570 eV, Gaussian smearing of 0.01 eV, a dipole correction and a search for lower electronic states at each minimum and top. Structures, and every value that names no other method, are from r²SCAN+rVV10 on Γ alone, at its own lattice constant. The values of HSE06+rVV10, rev-vdW-DF2, RPBE are single points at those structures, and not their own minima or saddles. HSE06's rVV10 has our DFT code's own fitted damping. RPBE has no dispersion. Each value under energies includes the change that r²SCAN+rVV10 gave on a Γ-centred 3×3 k-mesh. The periodic cell is neutral, with one guest, and the sheet free-standing, with no substrate, metal film or field. Energies are static, with no zero-point or thermal terms, and with collinear spin and no spin–orbit coupling.", "search": "The learned potential PET-MAD-S 1.6 proposed the structures: it dropped the atom on up to ten spots of each face (or of one, where they're alike) and put it at 16 random places in the sheet, all within 2.4 Å of the cell's middle, and relaxed 10 ways through, of which 2 had their minima relaxed in DFT. The minima and tops given here were then relaxed in r²SCAN+rVV10, with every atom free and the cell fixed, the tops by a climbing elastic band. The atom was also dropped on any of the usual sites that those lacked in r²SCAN+rVV10 itself. The path is the lowest over all those hops, which may be joined through copies by symmetry. Hops that looked far lower than the highest weren't climbed. No path was tried on which the atom stays behind in place of one of the sheet's, so a lower route may exist. The landings and the path were chosen on the coarser k-mesh. In choosing the deepest minimum, one more within 0.15 eV of the lowest was also compared on the finer one.", "lab_check": "The barriers are unchecked, as we found no measured one for a metal's passage through a known opening. Against related measurements, mostly on supported sheets or bulk crystals, r²SCAN+rVV10 missed two of our marks. Taking a top under the free atom's energy plus 0.3 eV as passable, it gave 4 of 5 reported outcomes (3 of them inferred with DFT's help), but not the only one that was blocked, Au at bilayer silica. For K on graphene it gave a binding 46% (0.46 eV) stronger, and a height just over 7% lower, than those on graphite, against marks of 25% and 7%. It met our marks on 6 bond lengths in graphene's holes (1.2% off on average; 4 are EXAFS fits of N-doped carbon powders) and on adatoms' sites and magnetism (5 of 6 right, but not Co's site).", "known_errors": "The search can miss a lower path or minimum. A second one, with other random starts and twice the effort, moved 5 of 58 random cases' barriers by over 0.1 eV: one down by 0.4 eV (53%), and four up by 8 to 14%. Another learned potential led DFT to a barrier over 0.1 eV lower in 2 of 27 (by 4 to 5%), and to such a deeper minimum in 1 of 28 (by 7% of its binding). Cells about twice as large moved 10 barriers by 0.05 eV on average (1.5% of their mean, but 45% of the smallest), and their binding energies by up to 7%, though the cases that depend most on the k-mesh weren't among them. In 4 cases VASP, on the same structures, differed by up to 0.02 eV in the barrier (at most 8%) and up to 0.13 eV in the binding energy (29% of that one).", "definitions": "A minimum counts if the guest has pulled none of the sheet's atoms from its place, or else only where no other was found. A landing is the lowest such one that an atom dropped from that side relaxed into, which can lie within the sheet, or at which the proposed paths stopped at over 1.9 Å from the middle on that side, if the way from there has the same top. A barrier is the path's top over that landing, so it leaves out the energy to get away again afterwards. The binding energy is the free atom's and the empty sheet's, less that of the deepest minimum that counts, which needn't lie on the path. A height is over the sheet's middle plane, as that lies about the atom. The solid metal is fcc Pt.", "doubts": ["Some of these results are doubtful; see the notes after them."], "empty_sheet": {"cell": "Zr16S32", "unstrained_lattice_constant_A": 3.678, "faces_are_alike": true, "widest_straight_channel_radius_to_the_nuclei_A": 1.21, "cell_moment_muB": {"r²SCAN+rVV10": 0.0, "HSE06+rVV10": 0.0, "rev-vdW-DF2": 0.0, "RPBE": 0.0}, "highest_filled_and_lowest_empty_level_from_the_upper_vacuum_eV": {"r²SCAN+rVV10": [-6.78, -5.27], "HSE06+rVV10": [-7.12, -5.12]}}, "free_atom_moment_muB": {"r²SCAN+rVV10": 2.0, "HSE06+rVV10": 2.0, "rev-vdW-DF2": 2.0, "RPBE": 2.0}, "energies": {"barrier_from_above_eV": {"r²SCAN+rVV10": 2.3, "HSE06+rVV10": 2.36, "rev-vdW-DF2": 2.09, "RPBE": 2.14}, "binding_energy_eV": {"r²SCAN+rVV10": 4.98, "HSE06+rVV10": 4.8, "rev-vdW-DF2": 4.96, "RPBE": 3.97}, "top_over_the_free_atom_eV": {"r²SCAN+rVV10": -2.68, "HSE06+rVV10": -2.44, "rev-vdW-DF2": -2.87, "RPBE": -1.83}, "deepest_minimum_over_the_solid_metal_eV": {"r²SCAN+rVV10": 1.13}, "top_over_the_solid_metal_eV": {"r²SCAN+rVV10": 3.43}}, "agreement": {"barrier_from_above": "The 4 functionals span 0.27 eV (12% of r²SCAN+rVV10's value), and agree on the sign.", "binding_energy": "The 4 functionals span 1.01 eV (20% of r²SCAN+rVV10's value), and agree on the sign.", "top_over_the_free_atom": "The 4 functionals span 1.04 eV (39% of r²SCAN+rVV10's value), and agree on the sign."}, "rates": {"about": "log₁₀ of the passages a second of an atom at the upper landing, by Arrhenius's law with an assumed, and not calculated, attempt frequency of 10¹³ per second. It leaves out getting away on the far side, and the atom's leaving by easier ways.", "at_100_C": {"r²SCAN+rVV10": -18.1, "HSE06+rVV10": -18.9, "rev-vdW-DF2": -15.2, "RPBE": -15.9, "spread_in_decades": 3.6}, "at_400_C": {"r²SCAN+rVV10": -4.2, "HSE06+rVV10": -4.7, "rev-vdW-DF2": -2.6, "RPBE": -3.0, "spread_in_decades": 2.0}}, "landing_from_above": {"height_A": 1.92, "nearest_neighbours_A": {"S": [2.32, 2.32, 2.32], "Zr": [2.86, 2.86, 2.86]}, "guest_hirshfeld_moment_muB": 0.0, "guest_bader_charge_e": -0.16, "largest_move_of_a_sheet_atom_A": 0.19, "cell_moment_muB": {"r²SCAN+rVV10": 0.0, "HSE06+rVV10": 0.0, "rev-vdW-DF2": 0.0, "RPBE": 0.0}, "highest_filled_and_lowest_empty_level_from_the_upper_vacuum_eV": {"r²SCAN+rVV10": [-6.32, -5.17], "HSE06+rVV10": [-6.68, -5.03]}}, "top_of_the_path": {"height_A": 0.0, "nearest_neighbours_A": {"S": [2.34, 2.34], "Zr": [2.51, 2.51, 2.99, 2.99]}, "guest_hirshfeld_moment_muB": 0.0, "guest_bader_charge_e": -0.43, "sheet_bonds_opened": ["S–Zr from 2.57 to 4.11 Å", "S–Zr from 2.57 to 4.11 Å"], "largest_move_of_a_sheet_atom_A": 1.01, "cell_moment_muB": {"r²SCAN+rVV10": 0.0, "HSE06+rVV10": 0.0, "rev-vdW-DF2": 0.0, "RPBE": 0.0}, "highest_filled_and_lowest_empty_level_from_the_upper_vacuum_eV": {"r²SCAN+rVV10": [-6.54, -5.24], "HSE06+rVV10": [-6.91, -5.1]}, "energy_of_bending_the_sheet_alone_eV": 2.68}, "path": {"about": "From above to below, in r²SCAN+rVV10, without the finer mesh. Energies count from the landing from above, and the images' include the smearing's entropy.", "steps": [{"minimum_eV": 0.0, "height_A": 1.92, "nearest_neighbours_A": {"S": [2.32, 2.32, 2.32], "Zr": [2.86, 2.86, 2.86]}}, {"hop": "climbed", "top_eV": 1.97, "images_height_A": [1.92, 1.77, 1.65, 0.8, 0.0, -0.76, -1.6, -1.79, -1.92], "images_eV": [0.0, 0.11, 0.17, 1.21, 1.97, 1.25, 0.23, 0.14, 0.0], "images_cell_moment_muB": [0, 0, 0, 0, 0, 0, 0, 0, 0]}, {"minimum_eV": 0.0, "height_A": -1.92, "nearest_neighbours_A": {"S": [2.32, 2.32, 2.32], "Zr": [2.86, 2.86, 2.86]}}]}, "structures": {"about": "Cartesian positions in Å, from r²SCAN+rVV10, of the guest and of 24 of the sheet's atoms about its way.", "cell": [[14.714, 0.0, 0.0], [-7.357, 12.742, 0.0], [0.0, 0.0, 17.0]], "empty": ["Zr -0.92 1.59 0.00", "S 0.92 0.53 1.44", "S -0.92 -0.53 -1.44", "S -0.92 3.72 1.44", "S -2.76 2.65 -1.44", "Zr 0.92 -1.59 0.00", "S 2.76 -2.65 1.44", "S 0.92 -3.72 -1.44", "Zr 2.76 1.59 0.00", "S 4.60 0.53 1.44", "S 2.76 -0.53 -1.44", "Zr 0.92 4.78 0.00", "S 2.76 3.72 1.44", "S 0.92 2.65 -1.44", "Zr 4.60 -1.59 0.00", "S 4.60 2.65 -1.44", "S -4.60 -2.65 1.44", "Zr -4.60 1.59 0.00", "S -2.76 0.53 1.44", "S -4.60 -0.53 -1.44", "Zr -0.92 -4.78 0.00", "Zr -2.76 -1.59 0.00", "S -0.92 -2.65 1.44", "S -2.76 -3.72 -1.44"], "landing_from_above": ["Pt -0.92 -0.53 1.97", "Zr -0.92 1.60 0.06", "S 1.06 0.61 1.55", "S -0.92 -0.53 -1.42", "S -0.92 3.73 1.46", "S -2.73 2.65 -1.43", "Zr 0.92 -1.60 0.06", "S 2.77 -2.66 1.46", "S 0.93 -3.68 -1.43", "Zr 2.75 1.59 -0.04", "S 4.62 0.54 1.41", "S 2.74 -0.55 -1.43", "Zr 0.92 4.78 0.00", "S 2.78 3.73 1.41", "S 0.89 2.65 -1.43", "Zr 4.60 -1.59 0.00", "S 4.58 2.65 -1.48", "S -4.61 -2.66 1.46", "Zr -4.60 1.59 -0.05", "S -2.90 0.61 1.54", "S -4.57 -0.56 -1.43", "Zr -0.92 -4.78 -0.04", "Zr -2.76 -1.59 0.06", "S -0.92 -2.81 1.54", "S -2.77 -3.69 -1.43"], "top_of_the_path": ["Pt 0.00 0.00 0.00", "Zr -1.08 2.10 0.85", "S 0.94 0.90 1.95", "S -0.93 -0.89 -1.95", "S -0.98 4.25 1.92", "S -2.61 2.68 -1.09", "Zr 1.08 -2.10 -0.85", "S 2.60 -2.68 1.08", "S 0.98 -4.24 -1.92", "Zr 2.54 1.56 0.14", "S 4.55 0.45 1.42", "S 2.84 -0.43 -1.59", "Zr 0.98 4.92 0.23", "S 2.81 3.76 1.56", "S 0.68 2.79 -1.06", "Zr 4.61 -1.59 -0.13", "S 4.49 2.61 -1.37", "S -4.49 -2.61 1.37", "Zr -4.61 1.59 0.13", "S -2.84 0.43 1.58", "S -4.55 -0.45 -1.42", "Zr -0.98 -4.92 -0.23", "Zr -2.54 -1.56 -0.14", "S -0.68 -2.79 1.06", "S -2.81 -3.76 -1.56"]}, "notes_on_the_results": {"doubts": ["The finer k-mesh moved r²SCAN+rVV10's barrier from 1.97 to 2.30 eV, so it probably depends on the cell's size too."]}, "run_times": ["relaxation with r²SCAN+rVV10 in our DFT code (3 atoms): 7 s on 8 vCPUs (AMD EPYC).", "starting structures, relaxed by the learned potential PET-MAD-S 1.6 (48 atoms): 31 s on 4 vCPUs (AMD EPYC).", "r²SCAN+rVV10 relaxations in our DFT code, with searches for lower electronic states, 8 runs (48 to 49 atoms): 28 to 235 s each on 16 vCPUs (AMD EPYC).", "a search for resting places and paths, by the learned potential PET-MAD-S 1.6 (49 atoms): 541 s on 8 vCPUs (AMD EPYC).", "r²SCAN+rVV10 climbing elastic band in our DFT code, with a search for lower electronic states at its top, 2 runs (49 atoms): 443 to 541 s each on 16 vCPUs (AMD EPYC).", "single points in our DFT code, with searches for lower electronic states, by r²SCAN+rVV10, rev-vdW-DF2, RPBE, 5 runs (1 to 49 atoms): 229 to 465 s each on 16 vCPUs (AMD EPYC, AMD EPYC 9755).", "HSE06+rVV10 single point in our DFT code, started from r²SCAN+rVV10's, with searches for lower electronic states, 4 runs (1 to 49 atoms): 22 to 45 s each on one H200.", "single points in our DFT code, with searches for lower electronic states, by r²SCAN+rVV10 (48 atoms): 84 s on 16 vCPUs (AMD EPYC).", "r²SCAN+rVV10 relaxation of the solid metal in our DFT code (1 atoms): 10 s on 8 vCPUs (AMD EPYC)."]}